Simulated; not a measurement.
{"formula": "Li2NdReN4", "space_group": "Pmn2_1", "property": "relaxed structure and formation energy", "method": {"name": "r²SCAN", "program": "our DFT code", "known_error": "On compounds of trivalent lanthanides with 4f in the core in our tests, it missed measured volumes by 1.5% and five formation enthalpies by 0.1 eV per atom on average. Its competing phases and elements may have used any of our builds. Put on one zero, their energies agreed within 0.13 meV per atom in nine of ten, but about one magnetic run in fifty ended in another state."}, "notes": ["A learned potential took the relaxation's first steps, and DFT finished it. No distortion of lower symmetry was looked for, except any that an order of spins or orbitals brings, so the crystal may be unstable against one.", "The values with spin–orbit coupling rest on a further run, with no atom moved. All the others leave it out. In our tests on six compounds, our DFT code and VASP differed by 0.01 eV per atom on average in the coupling's effect on the formation energy.", "The hull is built from a list of measured and predicted phases of these elements, in the same method. Most of those were relaxed by a learned potential and then loosely by DFT, which in a few left the potential's cell as it was.", "A label such as N1 counts that element's sites, in the structure's order.", "The formation energy is relative to bcc Li, double hcp Nd, hcp Re and N₂ molecules.", "Our list of phases has no other structure of this formula, so none was compared.", "Nd is calculated as trivalent, with its 4f electrons held in the core, so their moment and levels are left out. Its PAW file is pslibrary's, regenerated with an added f projector that was set by agreement with VASP.", "Holding 4f in the core leaves false steps in formation energy from one lanthanide to the next. The energy above the hull mostly cancels these steps. A frozen 4f shell overstates the lanthanides' contraction. In our r²SCAN tests against measured cells, insulators' volumes were typically 2% too large with Pr or Nd and 1 to 2% too small with Dy to Tm, against 0.5% too large with Y, La or Lu.", "The gap in r²SCAN is usually too narrow, but the 4f levels that are left out, above all Pr's and Tb's, can really lie inside a wide gap, and make the real one narrower still.", "Its values with spin–orbit coupling are our DFT code's without it, plus the changes that VASP finds in r²SCAN, since our DFT code can't add it with our PAW files that hold 4f electrons in the core."], "values": {"formation_energy_eV_per_atom": -0.929, "energy_above_hull_meV_per_atom": 0, "band_gap_eV": 2.59, "gap_is_direct": true, "least_direct_gap_eV": 2.59, "density_g_per_cm3": 6.54, "volume_Å3_per_atom": 12.7, "magnetic_order_without_4f_moments": "none", "formation_energy_with_spin_orbit_eV_per_atom": -0.913, "band_gap_with_spin_orbit_eV": 2.57, "least_direct_gap_with_spin_orbit_eV": 2.57, "dimensions_of_bonding": 3, "is_polar": true, "nearest_neighbours_Å": {"Re–N": 1.81, "Li–N": 2.0, "Nd–N": 2.44}, "neighbours": {"Li": "4 N at 2.00 to 2.09 Å [LiN₄, with angles of 96 to 141°]", "Nd": "8 N at 2.44 to 3.10 Å, 8 Li at 2.94 to 3.55 Å and 4 Re at 3.55 to 3.74 Å", "Re": "4 N (3 at 1.81 and 1 at 1.82 Å), 8 Li at 3.13 to 3.29 Å and 4 Nd at 3.55 to 3.74 Å [ReN₄ tetrahedron, angles 104 to 111°]", "N1": "1 Re at 1.81 Å, 2 Li at 2.03 Å and 2 Nd at 2.44 and 2.90 Å", "N2": "1 Re at 1.82 Å, 2 Li at 2.09 Å and 2 Nd at 2.61 and 2.76 Å", "N3": "1 Re at 1.81 Å, 2 Li at 2.00 and 2.06 Å and 1 Nd at 2.44 Å"}, "shortest_distances_of_other_pairs_Å": {"Li–Li": 3.39}, "lowest_mixture_of_other_formulas": [{"formula": "Li5ReN4", "space_group": "Pmmn", "share_of_atoms": 0.469, "formation_energy_eV_per_atom": -0.795, "structure_is_from": "the Materials Project"}, {"formula": "Nd2ReN4", "space_group": "P2_1/c", "share_of_atoms": 0.438, "formation_energy_eV_per_atom": -1.127, "structure_is_by_analogy": true}, {"formula": "LiReN2", "space_group": "P6_3/mmc", "share_of_atoms": 0.062, "formation_energy_eV_per_atom": -0.665, "structure_is_from": "our own calculations"}, {"formula": "N2", "space_group": "Pa-3", "share_of_atoms": 0.031, "formation_energy_eV_per_atom": -0.016, "structure_is_from": "the Materials Project"}], "energy_above_that_mixture_meV_per_atom": -21}, "structure": {"cell": {"a": 7.648, "b": 5.174, "c": 5.136}, "sites": [["Li", "4b", 0.2463, 0.2131, 0], ["Nd", "2a", 0, 0.213, 0.5003], ["Re", "2a", 0, 0.697, 0.0103], ["N", "2a", 0, 0.3509, 0.9536], ["N", "2a", 0, 0.728, 0.3623], ["N", "4b", 0.1948, 0.8428, 0.8754]], "relaxed_in": "r²SCAN", "before_relaxation": {"source": "a calculated one from the Alexandria database", "space_group": "Pmn2_1", "cell": {"a": 7.697, "b": 5.22, "c": 5.183}, "sites": [["Li", "4b", 0.247, 0.2132, 0], ["Nd", "2a", 0, 0.2161, 0.499], ["Re", "2a", 0, 0.6957, 0.0111], ["N", "2a", 0, 0.3494, 0.9496], ["N", "2a", 0, 0.7251, 0.3644], ["N", "4b", 0.1967, 0.8416, 0.8782]]}}, "notes_on_the_results": {"notes": ["Through its 4 N, Li shares a face with 1 Nd, edges with 2 Nd, and corners with 4 Li (Li–N–Li 113 to 137°), 1 Nd and 4 Re. Through its 8 N, Nd shares faces with 2 Li, edges with 4 Li and 2 Re, and corners with 2 Li, 8 Nd and 4 Re. Through its 4 N, Re shares edges with 2 Nd, and corners with 8 Li and 4 Nd.", "The relaxed crystal is itself among the listed phases, one from Alexandria.", "No moments survive from a start with parallel spins.", "The band gap is direct, at the zone-boundary point k = (0, 0.5, 0). Here k is in the reciprocal axes of the conventional cell.", "In VASP's r²SCAN, the gap with spin–orbit coupling is 2.57 eV, against 2.58 eV without it."]}, "run_times": {"relaxation_and_ground_state": ["The learned potential PET-OMat, first guess at the structure, which DFT may not use (16 atoms): 14 s on 4 vCPUs (AMD EPYC).", "Our DFT code, r²SCAN single point, 2 runs (16 atoms): 40 s (200 k-points) and 43 s (75 k-points, spin-polarised) on 4 vCPUs (Intel Xeon).", "Our DFT code, r²SCAN relaxation (16 atoms, 75 k-points, 8 steps): 13 s on 16 vCPUs (Intel Xeon).", "Our DFT code, r²SCAN single point with band energies (16 atoms, 75 k-points, bands at 73 k-points): 10 s on 16 vCPUs (Intel Xeon).", "Our DFT code, r²SCAN single point with band energies (16 atoms, 75 k-points, bands at 15 k-points): 21 s on 4 vCPUs (Intel Xeon)."]}}